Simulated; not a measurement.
{"formula": "KAu5", "space_group": "P6/mmm", "property": "Seebeck coefficient against doping and temperature", "of": {"carriers": "electrons"}, "method": {"name": "Boltzmann equation at a constant relaxation time, on r²SCAN's bands with spin–orbit coupling", "program": "The DFT code and BoltzTraP2 26.3.1", "known_error": "In our tests on six undoped semimetals at 300 K, it had the wrong sign in four, and missed the measured coefficients by 9 to 177 μV/K. In later tests with the DFT code on ScAs and WSi₂, whose bands overlap by over 1 eV, it had the right signs, and missed their small coefficients by up to 7 μV/K. Our only test on a doped crystal whose bands overlap by over 0.1 eV in r²SCAN was Cu₃SbSe₄, which is really a semiconductor, and there it missed measured coefficients by up to 340 μV/K."}, "notes": ["Each mass is that of one parabolic band with as many electrons and the same conductivity or Seebeck coefficient. Those are of the electrons alone, and count the undoped crystal's own among them.", "The values without an axis are for grains of all orientations side by side.", "While one sign of carrier conducts, the coefficient depends on how the relaxation time changes with energy, and not on its length. The second set of values has scattering in proportion to the density of states, which in doped crystals missed measurements by more, nearly always falling short, and sometimes had the wrong sign. Among undoped semimetals it had the measured sign in CoSi, NbP, NbAs, TaAs and ScAs, but on r²SCAN's bands not in Fe₂VAl.", "Doping only moves the Fermi level in the static crystal's bands, which is crude at 10²¹ per cm³. Phonon drag and polarons are left out, and whether the crystal can be so doped or so heated isn't calculated."], "caution": "Some of these results are doubtful; see the notes after them.", "values": {"seebeck_coefficient_microvolt_per_K": null}, "structure": {"cell": {"a": 5.739, "c": 4.498}, "sites": [["K", "1a", 0, 0, 0], ["Au", "2c", "1/3", "2/3", 0], ["Au", "3g", 0.5, 0, 0.5]], "relaxed_in": "r²SCAN", "starting_structure": "a measured one from the Crystallography Open Database"}, "ground_state": {"method": "r²SCAN", "program": "dft", "energy_above_hull_meV_per_atom": 0, "magnetic_order": "none"}, "notes_on_the_results": {"notes": ["The interpolation misses further points by about 19 meV, which is more than our check allows. So the figures are only a guide, and aren't counted as this crystal's values.", "The undoped crystal's own electrons and holes change the coefficient by 10 μV/K or more up to 10²¹ per cm³ at 300 K, up to 10²¹ at 600 K and up to 10²¹ at 900 K, and the second set's often at heavier doping and lower temperature too. Those values hang on the overlap, and on giving electrons and holes the same relaxation time. r²SCAN can close a real gap.", "The bands have an overlap of 1.81 eV, against an overlap of 2.19 eV without spin–orbit coupling. A narrow gap or an overlap can change much with the method, and these results with it.", "Within 0.3 eV of their bottom, the conduction bands have minima at H (2 valleys). Valleys with a barrier of under 15 meV between them count as one.", "BoltzTraP2 interpolated the bands from 741 k-points that symmetry leaves distinct, and misses further points in and around the overlap by about 19 meV.", "If the real crystal has a gap, even HSE06 may leave it too narrow or closed, since the structure was relaxed without one, which can move the bonds that set it.", "The undoped values hang on the overlap, and the coefficient above all on the assumption that electrons and holes have the same relaxation time. At 600 and 900 K the two sets disagree even in its sign, so the bands alone don't settle it.", "The highest power factor is sought among the dopings of 10¹⁷ to 10²¹ per cm³ that give the coefficient the carriers' own sign, and leave the Fermi level within 0.5 eV of the overlap. At 300, 600 and 900 K it is still rising at one of those limits. At 300, 600 and 900 K its coefficient is under 100 μV/K in size, so the carriers' own conduction of heat would leave a poor thermoelectric."]}, "run_times": {"this_property": ["r²SCAN+SOC single point with band energies, 4 runs (6 atoms, 441 k-points): from 11 s (bands at 40 k-points) to 28 s (bands at 258 k-points) on 16 vCPUs (AMD EPYC), summing to 89 s.", "BoltzTraP2, band interpolation and Boltzmann transport (6 atoms, 7 bands, 741 irreducible k-points): 39 s on 4 vCPUs (Intel Xeon).", "BoltzTraP2, band interpolation and search for valleys (6 atoms, 7 bands, 741 irreducible k-points): 31 s on 4 vCPUs (Intel Xeon).", "Together these used 28 vCPU-minutes."]}}